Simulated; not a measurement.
{"formula": "FePt9Ga2", "space_group": "P4/mmm", "property": "magnetic moments under pressure", "method": {"name": "r²SCAN, from cells of slightly less and more volume with the shape and atoms relaxed, at 0 K", "program": "dft", "known_error": "In our tests of r²SCAN on three strongly magnetic metals, the net moment's fall with pressure was within 12% of the measured one in two of them, but three times too small in YFe₂, and in 29 crystals whose d ln m/d ln V was 1 or more, another meta-GGA found no magnetic order in half, and typically differed by a factor of two in the rest."}, "notes": ["The values leave out spin–orbit coupling.", "The remaining notes are on the crystal's structure and ground state.", "r²SCAN puts the magnetic metals Cr, Fe and Co too low in energy beside many of their compounds, so one that has been made can seem unstable, most of all where that element is among its competing phases.", "r²SCAN can give a metal moments that are too large, or that the real one lacks, and can choose the wrong order."], "values": {"log_moment_slope_with_log_volume": 0.26, "hydrostatic_bulk_modulus_GPa": 242}, "structure": {"cell": {"a": 3.898, "c": 11.723}, "sites": [["Fe", "1a", 0, 0, 0], ["Pt", "1c", 0.5, 0.5, 0], ["Pt", "2e", 0, 0.5, 0.5], ["Pt", "2h", 0.5, 0.5, 0.3328], ["Pt", "4i", 0, 0.5, 0.1646], ["Ga", "2g", 0, 0, 0.3336]], "relaxed_in": "r²SCAN", "starting_structure": "a calculated one from the Alexandria database"}, "ground_state": {"method": "r²SCAN", "program": "dft", "energy_above_hull_meV_per_atom": 12, "magnetic_order": "antiferromagnetic"}, "notes_on_the_results": {"notes": ["With 2% less and more volume (steps of 0.02 in ln V), and the shape and atoms relaxed, in the same magnetic order, the pressure changes by +5.11 and −4.59 GPa, which is a bulk modulus of 242 GPa. Each 1% of volume changes a by 0.33% and c by 0.33%.", "The integral of the spin density's size, which is 0.36 μB per atom, changes by −0.54% when squeezed and by +0.51% when stretched, so d ln m/d ln V is 0.26."]}, "run_times": {"this_property": ["r²SCAN relaxation in a fixed cell, 6 runs (24 atoms, 270 k-points, spin-polarised): from 86 s (2 steps) to 3.5 min (3 steps) on 16 vCPUs (Intel Xeon), summing to 16 min."]}}